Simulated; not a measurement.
{"formula": "Ta3Sn", "space_group": "Pm-3n", "property": "thermal expansion", "method": {"name": "the quasi-harmonic approximation to first order (Grüneisen's relation), by finite displacements in r²SCAN", "program": "The DFT code for the forces and stresses, with our own scripts for the phonons and their sums", "known_error": "In our test of r²SCAN on 24 metals, mostly elements, the mean coefficient near 300 K was typically 10% from the measured one, and nine in ten were within 27%."}, "notes": ["The phonons are frozen waves at one special wavevector, in a supercell of 32 atoms, with the crystal pulled and pushed by up to 0.8%.", "The modes and the stiffness are kept as at 0 K, so above 300 K a real crystal's coefficient usually rises further than these do.", "The full quasi-harmonic approximation, which lets the crystal soften as it swells and here, as a simplification, takes each frequency as a straight line in the strain, is no surer than the first order.", "In our test, a finer set of wavevectors typically moved the Grüneisen parameter of a group of modes by under 0.1, but by up to 0.4, and its mean frequency by up to 6%.", "The listed modes are at the volume of 0 K, and their Grüneisen parameters are for pressure from all sides. A single mode's is less sure than a group's, above all at a low frequency.", "Left out are defects, melting and other changes of phase, and any anharmonicity beyond the modes' shift with strain.", "A mean coefficient is over the directions, and at one temperature unless a range is named. The bulk moduli are Reuss's bound. Those at 0 and 300 K are the static lattice's at those temperatures' volumes, so they have only the softening that comes from swelling. The modes are grouped by frequency, and their Grüneisen parameters are weighted by heat capacity. Those, the thermal pressures and any compliances are at the volume of 0 K with zero-point motion, and the mean coefficient is the thermal pressure over three times the modulus there.", "Wavevectors q are in the reciprocal axes of the conventional cell.", "The values leave out spin–orbit coupling."], "structure": {"cell": {"a": 5.293}, "sites": [["Ta", "6c", 0.25, 0, 0.5], ["Sn", "2a", 0, 0, 0]], "relaxed_in": "r²SCAN", "starting_structure": "a measured one from the Crystallography Open Database"}, "values": {"mean_linear_expansion_at_300_K_1e-6_per_K": 7.1, "mean_linear_expansion_by_temperature_1e-6_per_K": {"100 K": 5.7, "200 K": 6.8, "300 K": 7.1, "400 K": 7.2, "500 K": 7.3, "700 K": 7.3, "1000 K": 7.3, "1300 K": 7.3}, "mean_linear_expansion_from_300_to_1000_K_1e-6_per_K": 7.3, "fully_quasi_harmonic_expansion_at_300_K_1e-6_per_K": 7.4, "mean_gruneisen_parameter_at_300_K": 1.82, "mean_frequency_by_third_of_the_modes_cm-1": {"lowest": 77, "middle": 123, "highest": 181}, "gruneisen_parameter_by_third_of_the_modes": {"lowest": 2.3, "middle": 1.6, "highest": 1.7}, "part_of_mean_expansion_by_third_of_the_modes_1e-6_per_K": {"lowest": 3.0, "middle": 2.0, "highest": 2.1}, "thermal_pressure_at_300_K_MPa_per_K": 4.0, "zero_point_swelling_percent_of_volume": 0.19, "volume_at_300_K_Å3_per_atom": 18.66, "density_at_300_K_g_per_cm3": 14.72, "static_bulk_modulus_GPa": 190, "bulk_modulus_at_0_K_GPa": 189, "bulk_modulus_at_300_K_GPa": 186, "heat_capacity_at_constant_pressure_at_300_K_J_per_K_mol_atoms": 25.1, "specific_heat_at_300_K_J_per_g_K": 0.152, "electrons_part_of_heat_capacity_J_per_K_mol_atoms": 0.7, "calculated_wavevectors": [{"at": "q = (1/4, 1/4, 1/4)", "modes_as_cm-1_and_gruneisen_parameter": [[63, 1.7], [63, 1.7], [64, 3.8], [65, 3.5], [77, 2.2], [77, 2.2], [103, 1.7], [103, 1.7], [108, 1.6], [108, 1.6], [114, 1.6], [120, 1.3], [121, 1.6], [121, 1.6], [125, 1.8], [167, 1.5], [167, 1.5], [171, 1.55], [175, 1.85], [180, 1.85], [180, 1.85], [191, 1.71], [191, 1.7], [191, 1.7]]}]}, "measured": ["Measured: volume 18.36 Å³/atom (diffraction)."], "ground_state": {"method": "r²SCAN", "program": "dft", "energy_above_hull_meV_per_atom": 0, "magnetic_order": "none"}, "notes_on_the_results": {"notes": ["The wavevectors were chosen by the learned potentials PET-OMAD and PET-MAD, which give 8.7 and 7.9 × 10⁻⁶/K for the mean coefficient, on structures that the potentials relaxed and DFT didn't. In our tests such a set typically missed a denser one's mean coefficient by 1%, and one time in ten by 4%.", "No mode at these wavevectors has a negative Grüneisen parameter.", "In DFT the crystal has no imaginary mode at the wavevectors that were calculated for these numbers, near the volume that zero-point motion gives it. The electrons are smeared by 0.25 eV, which can hide an instability that comes from states near the Fermi level. The crystal is stable throughout the zone in the learned potentials PET-OMAD, PET-MAD and PET-OMat, on structures that the potentials relaxed and DFT didn't.", "A separate calculation of its harmonic spectrum, by frozen waves, found no imaginary mode at its own wavevectors."]}, "run_times": {"this_property": ["The learned potential PET-OMAD, relaxation, and quasi-harmonic phonons in supercells (8-atom unit cell): 72 s on 4 vCPUs (AMD EPYC).", "The learned potential PET-MAD, relaxation, and quasi-harmonic phonons in supercells (8-atom unit cell): 2.1 min on 4 vCPUs (AMD EPYC).", "The learned potential PET-OMat, relaxation, and quasi-harmonic phonons in supercells (8-atom unit cell): 73 s on 4 vCPUs (AMD EPYC).", "r²SCAN single point, 6 runs (8 atoms, 686 k-points): 12 to 17 s each on 4 vCPUs (AMD EPYC), summing to 82 s.", "r²SCAN single point, 4 runs (32 atoms, 60 k-points): 40 to 84 s each on 16 vCPUs (AMD EPYC), summing to 3.5 min.", "Together these used 79 vCPU-minutes."]}}